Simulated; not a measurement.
{"formula": "SnGeS2", "space_group": "Pmc2_1", "property": "infrared spectrum", "method": {"name": "r²SCAN+rVV10, from the harmonic vibrations at Γ and the Born charges, with the response to a field in r²SCAN", "program": "dft", "known_error": "In our tests of r²SCAN on 200 measured infrared and Raman lines of 41 crystals, half of the frequencies were within 1.6% and nine in ten within 7%, soft ones worst, but no intensity was compared with a measurement."}, "notes": ["By symmetry, the optical modes are 4A2, seen in Raman spectra alone; and 7A1 + 3B1 + 7B2, seen in both Raman and infrared spectra.", "Only a few kinds of bond are examined in naming a mode's motion, so it may also stretch others.", "The lines are at their harmonic, transverse frequencies. Stability away from Γ wasn't calculated. Intensities are areas, averaged over directions and for a mole of the formula as it's written. A relative one has the largest as 100, and is null where symmetry forbids the line. Brackets give the direction of the field that is absorbed. Only the main shares of the kinetic energy are given.", "The values leave out spin–orbit coupling."], "caution": "The crystal's structure or ground state is in some doubt; see the notes after the results.", "structure": {"cell": {"a": 3.777, "b": 4.446, "c": 10.802}, "sites": [["Sn", "2a", 0, 0.1217, 0], ["Ge", "2b", 0.5, 0.3877, 0.2381], ["S", "2a", 0, 0.262, 0.7571], ["S", "2b", 0.5, 0.273, 0.4552]], "relaxed_in": "r²SCAN+rVV10", "starting_structure": "a calculated one from the Open Quantum Materials Database"}, "values": {"infrared_active_lines": 17, "strongest_line_cm-1": 187, "its_intensity_km_per_mol": 916, "total_intensity_km_per_mol": 2608, "highest_polar_longitudinal_frequency_cm-1": 323, "lines": [{"frequency_cm-1": 44, "symmetry": "A1 (∥ c)", "relative_intensity": 1, "raman_active": true, "kinetic_energy": "Sn 67%, S 17%, Ge 17%"}, {"frequency_cm-1": 49, "symmetry": "A2", "relative_intensity": null, "raman_active": true, "kinetic_energy": "Sn 68%, S 17%"}, {"frequency_cm-1": 65, "symmetry": "B2 (∥ b)", "relative_intensity": 0, "raman_active": true, "kinetic_energy": "Sn 48%, Ge 31%, S 21%"}, {"frequency_cm-1": 77, "symmetry": "A2", "relative_intensity": null, "raman_active": true, "kinetic_energy": "Ge 65%, Sn 22%"}, {"frequency_cm-1": 80, "symmetry": "B1 (∥ a)", "relative_intensity": 0, "raman_active": true, "kinetic_energy": "Ge 48%, Sn 42%"}, {"frequency_cm-1": 92, "symmetry": "A1 (∥ c)", "relative_intensity": 2, "raman_active": true, "kinetic_energy": "Ge 58%, S 22%, Sn 21%"}, {"frequency_cm-1": 101, "symmetry": "A1 (∥ c)", "relative_intensity": 3, "raman_active": true, "kinetic_energy": "Sn 43%, Ge 37%, S 20%"}, {"frequency_cm-1": 108, "symmetry": "B2 (∥ b)", "relative_intensity": 9, "raman_active": true, "kinetic_energy": "Sn 42%, Ge 38%, S 20%"}, {"frequency_cm-1": 110, "symmetry": "B2 (∥ b)", "relative_intensity": 1, "raman_active": true, "kinetic_energy": "Ge 43%, Sn 39%, S 19%"}, {"frequency_cm-1": 187, "symmetry": "B1 (∥ a)", "relative_intensity": 100, "raman_active": true, "kinetic_energy": "S 72%, Ge 22%", "motion": "stretches Ge–S"}, {"frequency_cm-1": 190, "symmetry": "A1 (∥ c)", "relative_intensity": 56, "raman_active": true, "kinetic_energy": "S 82%"}, {"frequency_cm-1": 195, "symmetry": "A2", "relative_intensity": null, "raman_active": true, "kinetic_energy": "S 77%, Ge 20%", "motion": "stretches Ge–S"}, {"frequency_cm-1": 209, "symmetry": "B2 (∥ b)", "relative_intensity": 10, "raman_active": true, "kinetic_energy": "S 75%"}, {"frequency_cm-1": 221, "symmetry": "A2", "relative_intensity": null, "raman_active": true, "kinetic_energy": "S 92%"}, {"frequency_cm-1": 228, "symmetry": "B1 (∥ a)", "relative_intensity": 2, "raman_active": true, "kinetic_energy": "S 94%"}, {"frequency_cm-1": 240, "symmetry": "A1 (∥ c)", "relative_intensity": 15, "raman_active": true, "kinetic_energy": "S 73%, Ge 20%"}, {"frequency_cm-1": 248, "symmetry": "B2 (∥ b)", "relative_intensity": 44, "raman_active": true, "kinetic_energy": "S 89%"}, {"frequency_cm-1": 261, "symmetry": "A1 (∥ c)", "relative_intensity": 18, "raman_active": true, "kinetic_energy": "S 89%", "motion": "stretches Ge–S"}, {"frequency_cm-1": 269, "symmetry": "B2 (∥ b)", "relative_intensity": 11, "raman_active": true, "kinetic_energy": "S 77%, Ge 22%", "motion": "stretches Ge–S"}, {"frequency_cm-1": 274, "symmetry": "A1 (∥ c)", "relative_intensity": 12, "raman_active": true, "kinetic_energy": "S 73%, Ge 27%", "motion": "stretches Ge–S"}, {"frequency_cm-1": 320, "symmetry": "B2 (∥ b)", "relative_intensity": 1, "raman_active": true, "kinetic_energy": "S 75%, Ge 21%", "motion": "stretches Ge–S"}]}, "ground_state": {"method": "r²SCAN+rVV10", "program": "dft", "energy_above_hull_meV_per_atom": 20, "magnetic_order": "none"}, "notes_on_the_results": {"notes": ["The Born charges, as means over directions and each element's atoms, are 3.64 for Sn, 2.73 for Ge and −3.18 for S. A line's dipole needn't follow from the mean Born charges, since their principal values run from 1.87 to 3.26 for Ge and from −4.24 to −2.15 for S.", "The remaining notes are on the crystal's structure and ground state.", "At its size, the gap in r²SCAN+rVV10 is typically 20 to 40% too narrow, by our tests, and can be under half the real one."]}, "run_times": {"this_property": ["r²SCAN+rVV10 finite-difference Γ-point phonons with their ground state (8 atoms, 120 k-points): 1.7 min on 16 vCPUs (Intel Xeon).", "r²SCAN DFPT permittivity and Born charges with their ground state (8 atoms, 120 k-points, 360-point k-mesh for the density and further k-points of its own for the field's response): 61 s on 16 vCPUs (AMD EPYC).", "Together these used 43 vCPU-minutes."]}}